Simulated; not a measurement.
{"formula": "C8H7KO2Se", "space_group": "P2_1/c", "property": "band gap", "method": {"name": "HSE06, without phonons or spin–orbit coupling, but for the values that name the coupling", "program": "dft", "known_error": "In our tests on 150 semiconductors to which it gave 1 to 4 eV, HSE06 missed the measured gap by 0.3 eV on average, and was up to about 1 eV too narrow in ionic ones."}, "notes": ["HSE06's band edges were sought on its k-mesh, at points where the ground state's bands lie at or near their edges, and where its own levels pointed to a narrower gap. So a place that symmetry doesn't fix is usually taken from those bands, and is only rough.", "Coordinates of k are in the reciprocal axes of the conventional cell."], "structure": {"cell": {"a": 15.015, "b": 6.972, "c": 8.417, "beta": 100.48}, "sites": [["K", "4e", 0.0632, 0.1215, 0.313], ["H", "4e", 0.2427, 0.1272, 0.1721], ["H", "4e", 0.2654, 0.654, 0.4137], ["H", "4e", 0.3385, 0.2223, 0.3059], ["H", "4e", 0.3347, 0.5266, 0.7492], ["H", "4e", 0.431, 0.0773, 0.4933], ["H", "4e", 0.4337, 0.6266, 0.4749], ["H", "4e", 0.5154, 0.5097, 0.262], ["C", "4e", 0.1531, 0.5793, 0.1327], ["C", "4e", 0.2544, 0.5628, 0.1693], ["C", "4e", 0.2952, 0.0971, 0.2761], ["C", "4e", 0.3009, 0.0046, 0.55], ["C", "4e", 0.3027, 0.6061, 0.3221], ["C", "4e", 0.3948, 0.0236, 0.584], ["C", "4e", 0.3967, 0.5887, 0.3562], ["C", "4e", 0.4423, 0.5244, 0.2369], ["O", "4e", 0.1065, 0.0584, 0.6611], ["O", "4e", 0.2489, 0.0514, 0.4055], ["Se", "4e", 0.1055, 0.6902, 0.5367]], "relaxed_in": "r²SCAN+rVV10", "starting_structure": "a measured one from the Crystallography Open Database"}, "values": {"band_gap_eV": 3.88, "gap_type": "indirect", "valence_top_at": "Γ", "conduction_bottom_at": "zone-boundary point k = (0.5, 0, 0)", "least_direct_gap_eV": 3.91, "least_direct_gap_at": "near k = (0.27, 0, −0.09)", "band_gap_with_spin_orbit_eV": 3.87}, "ground_state": {"method": "r²SCAN+rVV10", "program": "dft", "energy_above_hull_meV_per_atom": 214, "band_gap_eV": 3.02, "magnetic_order": "none"}, "notes_on_the_results": {"notes": ["At their nearest, the two edges' k-points lie 0.21 Å⁻¹ apart.", "The gap with spin–orbit coupling is HSE06's, less the 0.01 eV that the coupling takes from the gap in r²SCAN on this structure."]}, "run_times": {"this_property": ["HSE06 single point with band energies (76 atoms, 9 k-points, bands at 9 k-points): 52 s on 32 vCPUs (AMD EPYC).", "r²SCAN single point, 2 runs (76 atoms): 11 s (12 k-points) and 20 s (48 k-points) on 16 vCPUs (AMD EPYC).", "r²SCAN single point with band energies, 2 runs (76 atoms, 12 k-points): 19 s (bands at 22 k-points) and 29 s (bands at 44 k-points) on 16 vCPUs (AMD EPYC).", "r²SCAN+SOC single point with band energies (76 atoms, 12 k-points, with a search for the band edges over many further k-points): 38 s on 16 vCPUs (AMD EPYC).", "Together these used 59 vCPU-minutes.", "Of these, the runs added for a study of the band edges with spin–orbit coupling (methods run: r²SCAN, r²SCAN+SOC) used 31 vCPU-minutes.", "A calculation may also rest on runs that weren't added for it."]}}